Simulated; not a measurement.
{"formula": "Sr3BiMnO6", "space_group": "P2_1/c", "property": "band gap and magnetic moments under pressure", "method": {"name": "r²SCAN+U (U = 1.7 eV on Mn), from cells of slightly less and more volume with the shape and atoms relaxed, at 0 K", "program": "dft", "known_error": "In our tests of r²SCAN on nine mostly stiff crystals without moments, the gap's dE/d ln V was on average 1.0 eV from the measured one and its dE/dP 7 meV per GPa, though a soft crystal's error per GPa can be many times that, and those tests say nothing of a magnet's slopes."}, "notes": ["The slopes leave out spin–orbit coupling, which can change them.", "The remaining notes are on the crystal's structure and ground state.", "In our tests on oxides, the gap in r²SCAN with a U missed measured ones by 0.5 eV on average, and was about as often too wide as too narrow.", "r²SCAN+U can choose the wrong magnetic order, or give one to a crystal that really has none."], "structure": {"cell": {"a": 5.282, "b": 24.058, "c": 7.469, "beta": 134.74}, "sites": [["Sr", "4e", 0.2527, 0.0569, 0.2615], ["Sr", "4e", 0.2357, 0.6715, 0.2286], ["Sr", "4e", 0.2386, 0.6723, 0.7301], ["Bi", "4e", 0.2555, 0.0589, 0.7454], ["Mn", "4e", 0.2631, 0.2447, 0.2694], ["O", "4e", 0.1586, 0.5621, 0.1502], ["O", "4e", 0.2752, 0.1455, 0.7789], ["O", "4e", 0.2592, 0.1542, 0.2638], ["O", "4e", 0.2632, 0.2493, 0.5196], ["O", "4e", 0.2365, 0.7507, 0.4802], ["O", "4e", 0.3288, 0.5525, 0.7417]], "relaxed_in": "r²SCAN+U (U = 1.7 eV on Mn)", "starting_structure": "a calculated one from the Materials Project"}, "values": {"gap_slope_with_pressure_meV_per_GPa": 27.0, "gap_slope_with_log_volume_eV": -2.3, "least_direct_gap_slope_with_log_volume_eV": -2.31, "log_moment_slope_with_log_volume": 0.16, "hydrostatic_bulk_modulus_GPa": 85.3}, "ground_state": {"method": "r²SCAN+U", "program": "dft", "energy_above_hull_meV_per_atom": 0, "band_gap_eV": 1.43, "band_gap_with_spin_orbit_eV": 1.42, "magnetic_order": "antiferromagnetic"}, "notes_on_the_results": {"notes": ["With 2% less and more volume (steps of 0.02 in ln V), and the shape and atoms relaxed, in the same magnetic order, the pressure changes by +1.80 and −1.61 GPa, which is a bulk modulus of 85.3 GPa. Each 1% of volume changes a by 0.26%, b by 0.49% and c by 0.27%, and the angles too.", "The r²SCAN+U gap changes by +44 meV when squeezed and by −48 meV when stretched, so dE/d ln V is −2.30 eV and dE/dP is 27.0 meV per GPa.", "The least direct gap changes by +44 meV when squeezed and by −48 meV when stretched, so its dE/d ln V is −2.31 eV and its dE/dP is 27.1 meV per GPa.", "The integral of the spin density's size, which is 0.36 μB per atom, changes by −0.31% when squeezed and by +0.31% when stretched, so d ln m/d ln V is 0.16."]}, "run_times": {"this_property": ["r²SCAN+U relaxation in a fixed cell, 7 runs (44 atoms, 60 k-points, spin-polarised): from 6.0 min (4 steps) to 14 min (7 steps) on 16 vCPUs (Intel Xeon), summing to 66 min.", "r²SCAN+U single point with band energies, 3 runs (44 atoms, 60 k-points, bands at 41 k-points, spin-polarised): 3.8 to 4.5 min each on 16 vCPUs (Intel Xeon), summing to 12 min.", "Together these used 21 vCPU-hours."]}}